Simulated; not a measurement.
{"formula": "Co2B", "space_group": "I4/mcm", "property": "relaxed structure and ground state", "method": {"name": "optB86b-vdW", "program": "VASP 6.6.1", "in_general": "The crystal is relaxed with density functional theory in VASP, a plane-wave PAW code, using optB86b-vdW, a nonlocal van der Waals functional, with spin. DFT starts from a learned potential's guess (PET-MAD or PET-OMat) where that lies near the starting structure, and from the starting structure too where the guess goes far. A few collinear magnetic orders are tried wherever a moment survives, and the relaxation keeps the starting symmetry unless such an order lowers it. All this is at 0 K, for perfectly ordered crystals, without zero-point energy, spin–orbit coupling or a Hubbard U. VASP gives the energies, forces and stresses, and our own optimiser moves the atoms and the cell, with the stress corrected for the finite cutoff.", "caveats": ["This functional's exchange is a GGA's, which makes a magnetic insulator's gap far too narrow, or closes it. In our test rev-vdW-DF2 gave NiCl₂ 1.0 eV, where HSE06 gave 4.2."]}, "notes": ["This functional's exchange is a GGA's, which makes a magnetic insulator's gap far too narrow, or closes it. In our test rev-vdW-DF2 gave NiCl₂ 1.0 eV, where HSE06 gave 4.2."], "values": {"volume_Å3_per_atom": 8.57, "density_g_per_cm3": 8.31, "formation_energy_eV_per_atom": -0.245, "band_gap_eV": 0.0, "magnetic_order": "ferromagnetic", "net_spin_moment_μB_per_formula_unit": 1.95, "largest_atomic_spin_moment_μB": 1.01}, "structure": {"cell": {"a": 4.93, "c": 4.229}, "sites": [["Co", "8h", 0.1672, 0.6672, 0], ["B", "4a", 0, 0, 0.25]], "relaxed_in": "optB86b-vdW", "starting_structure": "a measured one from the Crystallography Open Database", "before_relaxation": {"space_group": "I4/mcm", "cell": {"a": 5.016, "c": 4.22}, "sites": [["Co", "8h", 0.1663, 0.6663, 0], ["B", "4a", 0, 0, 0.25]]}}, "measured": ["Measured at an unlisted temperature: a = 5.016 Å and c = 4.220 Å (Anisotropy in single-crystal refractory compounds, Proceedings of an international symposium 1, 3, 1968; COD 1511063). The relaxed volume is 3.2% smaller. In the measured cell, the relaxed fractional coordinates put every atom within 0.01 Å of its measured place."], "notes_on_the_results": {"notes": ["Relaxed Co₂B: space group I4/mcm, 6 atoms in the primitive cell, 8.57 Å³ per atom, 8.31 g/cm³", "Neighbours: Co has 4 B at 2.12 Å and 11 Co at 2.33 to 2.68 Å. B has 2 B at 2.11 Å and 8 Co at 2.12 Å.", "Formation energy: −0.245 eV per atom, from ferromagnetic hcp Co (space group P6_3/mmc) and α-rhombohedral B (space group R-3m).", "Magnetism: ferromagnetic, with a net moment of 1.95 μB per formula unit (μ₀M = 0.885 T). The moments within atomic spheres, whose radii are about 0.4 of each atom's shortest bond and so grow with it, are Co 1.01, B −0.05 μB.", "This is the lowest state found from ten collinear starts. On the structure relaxed from parallel spins, rougher runs with fewer k-points give the states these energies in meV per Co, by the share of Co–Co pairs that are opposed: parallel, 0; none at 2.33 Å, half at 2.41 Å and half at 2.60 Å, +37; none at 2.33 Å, half at 2.41 Å and none at 2.60 Å (0.8 μB on Co), +42; none at 2.33 Å, none at 2.41 Å and all at 2.60 Å (0.7 μB on Co), +53; all at 2.33 Å, none at 2.41 Å and half at 2.60 Å (0.6 μB on Co), +64. With each relaxed and with the full k-points, the best other state lies 30 meV per Co higher. The list leaves out further states, from +63 up.", "Band gap (optB86b-vdW): none, so it is a metal. The density of states at the Fermi level, averaged over about 0.1 eV, is 1.01 per eV per atom. Its spin polarisation is 48%, in favour of the minority spin."]}, "run_times": {"this_calculation": ["VASP, optB86b-vdW single point, 12 runs: from 23 s (6 atoms, 8×8×8 k-mesh, light settings) to 13 min (12 atoms, 256 k-points, spin-polarised, light settings) on 16 vCPUs, summing to 34 min.", "VASP, optB86b-vdW single point (24 atoms, 128 k-points, spin-polarised, light settings): 4.4 min on 32 vCPUs (AMD EPYC).", "The learned potential PET-OMat, finite-difference Hessian to precondition DFT's relaxation, 4 runs: from 8 s (12 atoms) to 10 s (6 atoms) on 4 vCPUs (AMD EPYC), summing to 36 s.", "VASP, optB86b-vdW relaxation, 4 runs (spin-polarised): from 2.4 min (6 atoms, 360 k-points, 3 steps) to 11 min (12 atoms, 180 k-points, 4 steps) on 16 vCPUs, summing to 28 min.", "VASP, optB86b-vdW single point with band energies (6 atoms, 864 k-points, bands at 216 k-points, spin-polarised): 2.4 min on 16 vCPUs (AMD EPYC).", "Together these used 19 vCPU-hours."]}}